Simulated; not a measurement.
{"material": "TaCr₂ on ZnO(000-1)", "family": "contacts to zinc oxide and gallium oxide", "design": {"semiconductor": "ZnO", "face": "(000-1)", "contact": "TaCr2"}, "name": "TaCr₂ on ZnO(000-1)", "semiconductor": "ZnO", "semiconductor_face": "(000-1)", "contact": "TaCr2", "contact_structure": "relaxed from COD 1527318", "contact_space_group": "P6_3/mmc", "spin": "none, so any magnetic order is left out", "terminating_element": null, "segregated_element": null, "method": "Periodic cells of alternating semiconductor and contact, each with two interfaces and its own orientation of the contact, which takes the strain. The learned potential PET-MAD chose each cell's endings and arrangement. Our DFT code then relaxed all but the semiconductor's middle in r²SCAN (PAW, 480 eV). A barrier joins r²SCAN's Fermi level to the bulk's HSE06 band edges through the electrostatic potential in that middle, with spin–orbit coupling in the valence edge. It is the named face's, and the interface energy is the mean of that face's and the opposite one's. The interface energy is against the bulk semiconductor and the strained contact, whose strain energy is the learned potential's, at the chemical potentials given, which are in the middle of any range that is left free, and against the pure element for any added atoms. That with no reservoir has each cell at the potentials that favour it least, of those that the two crystals allow. A relaxation has settled once its forces are under 0.12 eV/Å and the next step promises under 0.03 eV, or once they are under 0.35 eV/Å and two steps have gained under 0.03 eV.", "check_against_measurements": {"summary": "This method failed its comparison with measurements on such contacts. Against published electron barriers of 28 contacts on ZnO and β-Ga₂O₃, it was 0.57 eV off (root mean square), and 0.28 eV too low on average. The difference between two contacts was 0.75 eV off, which is worse than the 0.25 eV of predicting none, as it makes barriers vary with the metal far more than measured ones do. Compounds and interface energies are unchecked. That comparison came before the search was made to favour stoichiometric faces, and a rerun of most of its cases was still worse than predicting none. The calculated gaps of ZnO and β-Ga₂O₃ are only 2.50 and 4.19 eV, against a measured 3.35 (as quoted in Allen's thesis, University of Canterbury, 2008) and 4.88 (as quoted by Mock et al., Physical Review B 96, 245205, 2017), so hole barriers are probably too low. So these values are this method's, and aren't known to be a real contact's.", "properties": {}}, "notes": ["on this polar face the barrier is rough, as the potential's slope in the semiconductor's middle is followed in a straight line to the face", "every interface is clean and at 0 K; the search lets the outer 3 to 4 Å of each crystal mix, which for a reactive metal can take up most or all of the contact, as that may be only 11 Å thick", "the search is short and can miss the lowest arrangement, and the barriers have no image lowering or band bending", "the k-mesh is shifted to leave out the zone's centre, so states at a band's very edge aren't sampled; a negative barrier means that the Fermi level lies in the band, and its size is rough", "VASP supplied the band edges' small steps from the k-mesh to the true extrema, and the spin–orbit shift", "in choosing the cells, any more or less O than a stoichiometric face has was priced at whichever end of the semiconductor's range of chemical potentials favours it least", "the search could add or remove outer atoms, so the element that meets the contact needn't be the one that usually ends this face"], "caution": "Some of these results are doubtful; see the notes after them.", "electron_barrier_eV": 0.4, "hole_barrier_eV": 2.1, "hse06_band_gap_eV": 2.5, "interface_energy_J_per_m2": -1.26, "interface_energy_with_no_reservoir_J_per_m2": 0.69, "values_are": "means over the cells", "cells_without_a_result": 0, "barrier_standard_error_eV": 0.27, "barrier_standard_error_is": "from the 0.27 eV by which such a contact's cells usually scatter", "chemical_potentials_against_the_elements_eV": {"Zn": -1.64, "O": -1.64, "Ta": -0.16, "Cr": -0.08}, "cells": [{"contact_face": "(0001)", "contact_strains_percent": [1.6, 1.6], "area_angstrom2": 63.6, "formula": "Cr50O65Ta30Zn56", "electron_barrier_eV": 0.4, "hole_barrier_eV": 2.1, "interface_energy_J_per_m2": -1.26, "rough_electron_barrier_at_the_opposite_face_eV": -0.43, "k_mesh": [4, 4, 1], "largest_force_eV_per_angstrom": 0.076, "relaxation_settled": true, "thickest_mixed_layer_angstrom": 0.2, "contact_atoms": 80, "contact_atoms_over_3.6_angstrom_from_the_semiconductors": 48, "structure_from_the_learned_potential": {"lattice_angstrom": [[6.478, 5.61, 0.0], [-8.097, 2.805, 0.0], [-6.068, -1.276, 39.906]], "species": ["Cr", "Cr", "Cr", "Cr", "Cr", "Cr", "Cr", "Cr", "Cr", "Ta", "Ta", "Ta", "Cr", "Cr", "Cr", "Ta", "Ta", "Ta", "O", "O", "O", "O", "O", "O", "O", "O", "O", "Zn", "O", "Zn", "Zn", "Zn", "Zn", "Zn", "O", "O", "O", "O", "O", "Zn", "Zn", "Zn", "Zn", "Zn", "Zn", "Zn", "Zn", "O", "O", "O", "O", "O", "O", "O", "Zn", "Zn", "Zn", "Zn", "Zn", "Zn", "Zn", "O", "O", "O", "O", "O", "O", "O", "Zn", "Zn", "Zn", "Zn", "Zn", "Zn", "Zn", "O", "O", "O", "O", "O", "O", "O", "Zn", "Zn", "Zn", "Zn", "Zn", "Zn", "Zn", "O", "O", "O", "O", "O", "O", "O", "Zn", "Zn", "Zn", "Zn", "Zn", "Zn", "Zn", "O", "O", "O", "O", "O", "O", "O", "Zn", "Zn", "Zn", "Zn", "Zn", "Zn", "Zn", "O", "O", "O", "O", "O", "O", "O", "Zn", "Zn", "Zn", "Zn", "Zn", "Zn", "O", "O", "O", "O", "O", "O", "O", "O", "Ta", "Ta", "Ta", "Zn", "Cr", "Cr", "Ta", "Ta", "Ta", "Cr", "Cr", "Cr", "Cr", "Cr", "Cr", "Cr", "Cr", "Cr", "Ta", "Ta", "Ta", "Cr", "Cr", "Cr", "Ta", "Ta", "Ta", "Cr", "Cr", "Cr", "Cr", "Cr", "Cr", "Cr", "Cr", "Cr", "Ta", "Ta", "Ta", "Cr", "Cr", "Cr", "Ta", "Ta", "Ta", "Cr", "Cr", "Cr", "Cr", "Cr", "Cr", "Cr", "Cr", "Cr", "Ta", "Ta", "Ta", "Cr", "Cr", "Cr", "Ta", "Ta", "Ta"], "cartesian_positions_angstrom": [[3.836, 6.216, -13.255], [3.014, 3.838, -13.285], [-0.253, 1.045, -13.242], [-5.89, 4.303, -13.266], [-3.466, 4.792, -13.286], [-0.221, 7.567, -13.271], [-1.013, 5.266, -13.281], [-1.84, 2.917, -13.213], [1.396, 5.716, -13.265], [-2.658, 7.155, -11.663], [0.626, 3.342, -11.578], [-4.308, 2.434, -11.547], [2.758, 5.251, -11.233], [-2.186, 4.325, -11.246], [-6.982, 3.365, -11.234], [-1.58, 1.509, -10.938], [-4.794, 5.247, -11.059], [0.02, 6.136, -11.028], [4.419, 5.419, -10.078], [-0.512, 4.432, -10.096], [-1.234, 7.336, -10.074], [-2.781, 2.848, -10.059], [-5.393, 3.638, -10.052], [0.146, 1.871, -10.051], [1.728, 6.55, -10.054], [2.21, 3.758, -10.043], [-3.26, 5.613, -7.677], [-1.626, 6.606, -8.154], [-0.017, 5.638, -7.55], [-3.217, 3.681, -8.171], [3.159, 3.779, -8.126], [-0.003, 3.744, -8.193], [1.634, 6.581, -8.039], [-6.44, 3.76, -8.152], [-1.565, 8.443, -7.482], [-1.593, 2.79, -7.507], [1.58, 2.805, -7.505], [3.22, 5.601, -7.456], [-4.828, 2.828, -7.472], [-1.61, 0.889, -7.885], [-4.844, 2.82, -5.49], [-3.243, 5.609, -5.592], [-1.606, 2.825, -5.5], [-0.011, 5.614, -5.544], [0.027, -0.002, -5.476], [1.609, 2.803, -5.518], [3.222, 5.599, -5.446], [-6.466, 3.748, -4.908], [3.25, 3.718, -4.936], [-3.224, 3.765, -4.932], [-1.64, 6.534, -4.942], [-1.615, 0.94, -4.934], [0.009, 3.757, -4.919], [1.602, 6.551, -4.92], [-6.478, 3.74, -2.929], [3.239, 3.74, -2.929], [-3.239, 3.74, -2.929], [-1.619, 6.545, -2.929], [-1.619, 0.935, -2.929], [0.0, 3.74, -2.929], [1.619, 6.545, -2.929], [-4.858, 2.805, -2.296], [-3.239, 5.61, -2.296], [-1.619, 2.805, -2.296], [0.0, 5.61, -2.296], [0.0, 0.0, -2.296], [1.619, 2.805, -2.296], [3.239, 5.61, -2.296], [-4.858, 2.805, -0.316], [-3.239, 5.61, -0.316], [-1.619, 2.805, -0.316], [0.0, 5.61, -0.316], [0.0, 0.0, -0.316], [1.619, 2.805, -0.316], [3.239, 5.61, -0.316], [-6.478, 3.74, 0.316], [3.239, 3.74, 0.316], [-3.239, 3.74, 0.316], [-1.619, 6.545, 0.316], [-1.619, 0.935, 0.316], [0.0, 3.74, 0.316], [1.619, 6.545, 0.316], [-6.478, 3.74, 2.296], [3.239, 3.74, 2.296], [-3.239, 3.74, 2.296], [-1.619, 6.545, 2.296], [-1.619, 0.935, 2.296], [0.0, 3.74, 2.296], [1.619, 6.545, 2.296], [-4.858, 2.805, 2.929], [-3.239, 5.61, 2.929], [-1.619, 2.805, 2.929], [0.0, 5.61, 2.929], [0.0, 0.0, 2.929], [1.619, 2.805, 2.929], [3.239, 5.61, 2.929], [-4.883, 2.79, 4.907], [-3.24, 5.641, 4.896], [-1.573, 2.777, 4.901], [-0.033, 5.579, 4.894], [-0.009, -0.009, 4.908], [1.62, 2.832, 4.905], [3.253, 5.6, 4.891], [-6.493, 3.768, 5.489], [3.239, 3.748, 5.598], [-3.217, 3.74, 5.414], [-1.614, 6.537, 5.566], [-1.633, 0.924, 5.575], [0.008, 3.741, 5.635], [1.608, 6.498, 5.494], [-3.206, 3.75, 7.331], [1.614, 6.454, 7.43], [-6.571, 3.749, 7.462], [3.246, 3.756, 7.567], [-1.583, 0.843, 7.56], [-1.598, 6.618, 7.554], [0.028, 3.756, 7.62], [-4.874, 2.778, 7.781], [-3.193, 5.6, 8.097], [0.019, 0.011, 8.155], [-1.609, 2.788, 8.121], [1.63, 2.805, 8.269], [3.21, 5.609, 8.303], [-0.011, 5.629, 8.313], [-4.764, 2.75, 9.735], [-2.356, 2.643, 9.847], [-3.539, 4.943, 9.882], [2.043, 2.393, 10.123], [0.224, 6.232, 10.125], [2.847, 5.948, 10.23], [2.559, 4.133, 11.194], [-0.148, 4.755, 11.618], [4.494, 5.8, 11.649], [0.829, 1.975, 11.67], [-0.74, 7.252, 11.67], [-2.803, 5.496, 11.702], [-2.263, 2.715, 11.814], [-4.922, 3.856, 11.981], [4.106, 4.061, 12.525], [-5.46, 2.02, 12.551], [-0.49, 3.072, 12.604], [-0.116, 0.245, 12.697], [1.503, 5.031, 12.724], [-3.28, 3.99, 12.999], [-1.21, 5.841, 13.21], [-2.739, 1.252, 13.333], [2.122, 2.007, 13.461], [2.89, 4.44, 14.834], [5.306, 4.892, 14.833], [-6.806, 2.578, 14.834], [0.467, 3.992, 14.854], [-0.376, 1.63, 14.863], [1.28, 6.316, 14.853], [-3.589, 5.414, 14.921], [-1.923, 3.522, 14.952], [-4.394, 3.006, 14.972], [-2.778, 1.157, 16.359], [-1.143, 5.856, 16.31], [2.074, 2.111, 16.4], [-3.313, 3.977, 16.843], [-0.08, 0.232, 16.79], [1.545, 4.907, 16.789], [-5.482, 2.093, 17.323], [4.243, 3.977, 17.321], [-0.617, 3.043, 17.329], [-3.044, 2.545, 18.812], [-1.426, 7.224, 18.793], [1.812, 3.494, 18.808], [2.63, 5.852, 18.803], [-2.219, 4.926, 18.801], [1.01, 1.177, 18.807], [-1.444, 0.706, 18.802], [0.171, 5.383, 18.798], [-4.683, 4.446, 18.816], [-5.479, 2.101, 20.309], [4.24, 3.974, 20.308], [-0.619, 3.038, 20.309], [-3.318, 3.972, 20.775], [-0.078, 0.233, 20.768], [1.541, 4.906, 20.77], [-2.778, 1.166, 21.238], [-1.16, 5.842, 21.239], [2.08, 2.102, 21.237], [-6.809, 2.564, 22.748], [2.914, 4.432, 22.744], [-1.954, 3.501, 22.742], [-4.417, 3.02, 22.747], [5.306, 4.897, 22.748], [0.448, 3.965, 22.742], [1.265, 6.325, 22.747], [-3.59, 5.393, 22.75], [-0.353, 1.655, 22.74], [-2.78, 1.163, 24.22], [-1.161, 5.847, 24.228], [2.083, 2.102, 24.215], [-3.318, 3.971, 24.735], [-0.078, 0.233, 24.737], [1.537, 4.906, 24.737], [-5.481, 2.094, 25.223], [4.238, 3.975, 25.226], [-0.62, 3.044, 25.191]]}, "structure_relaxed_in_r2scan": {"lattice_angstrom": [[6.478, 5.61, 0.0], [-8.097, 2.805, 0.0], [-6.083, -1.276, 39.912]], "species": ["Cr", "Cr", "Cr", "Cr", "Cr", "Cr", "Cr", "Cr", "Cr", "Ta", "Ta", "Ta", "Cr", "Cr", "Cr", "Ta", "Ta", "Ta", "O", "O", "O", "O", "O", "O", "O", "O", "O", "Zn", "O", "Zn", "Zn", "Zn", "Zn", "Zn", "O", "O", "O", "O", "O", "Zn", "Zn", "Zn", "Zn", "Zn", "Zn", "Zn", "Zn", "O", "O", "O", "O", "O", "O", "O", "Zn", "Zn", "Zn", "Zn", "Zn", "Zn", "Zn", "O", "O", "O", "O", "O", "O", "O", "Zn", "Zn", "Zn", "Zn", "Zn", "Zn", "Zn", "O", "O", "O", "O", "O", "O", "O", "Zn", "Zn", "Zn", "Zn", "Zn", "Zn", "Zn", "O", "O", "O", "O", "O", "O", "O", "Zn", "Zn", "Zn", "Zn", "Zn", "Zn", "Zn", "O", "O", "O", "O", "O", "O", "O", "Zn", "Zn", "Zn", "Zn", "Zn", "Zn", "Zn", "O", "O", "O", "O", "O", "O", "O", "Zn", "Zn", "Zn", "Zn", "Zn", "Zn", "O", "O", "O", "O", "O", "O", "O", "O", "Ta", "Ta", "Ta", "Zn", "Cr", "Cr", "Ta", "Ta", "Ta", "Cr", "Cr", "Cr", "Cr", "Cr", "Cr", "Cr", "Cr", "Cr", "Ta", "Ta", "Ta", "Cr", "Cr", "Cr", "Ta", "Ta", "Ta", "Cr", "Cr", "Cr", "Cr", "Cr", "Cr", "Cr", "Cr", "Cr", "Ta", "Ta", "Ta", "Cr", "Cr", "Cr", "Ta", "Ta", "Ta", "Cr", "Cr", "Cr", "Cr", "Cr", "Cr", "Cr", "Cr", "Cr", "Ta", "Ta", "Ta", "Cr", "Cr", "Cr", "Ta", "Ta", "Ta"], "cartesian_positions_angstrom": [[3.854, 6.219, -13.253], [3.032, 3.844, -13.276], [-0.244, 1.056, -13.256], [-5.859, 4.297, -13.265], [-3.42, 4.795, -13.243], [-0.224, 7.582, -13.25], [-1.0, 5.273, -13.279], [-1.834, 2.902, -13.239], [1.423, 5.73, -13.253], [-2.65, 7.174, -11.622], [0.635, 3.351, -11.588], [-4.308, 2.46, -11.534], [2.744, 5.272, -11.209], [-2.213, 4.382, -11.238], [-6.991, 3.398, -11.239], [-1.6, 1.528, -10.971], [-4.788, 5.287, -11.057], [0.018, 6.141, -11.032], [4.44, 5.453, -10.045], [-0.509, 4.443, -10.106], [-1.208, 7.364, -10.054], [-2.789, 2.883, -10.067], [-5.396, 3.655, -10.044], [0.141, 1.912, -10.065], [1.719, 6.583, -10.039], [2.206, 3.786, -10.01], [-3.262, 5.603, -7.666], [-1.629, 6.6, -8.177], [-0.03, 5.61, -7.545], [-3.222, 3.673, -8.198], [3.151, 3.757, -8.149], [-0.015, 3.711, -8.238], [1.622, 6.563, -8.046], [-6.432, 3.747, -8.194], [-1.56, 8.438, -7.481], [-1.604, 2.755, -7.519], [1.567, 2.783, -7.503], [3.213, 5.579, -7.445], [-4.828, 2.814, -7.464], [-1.617, 0.848, -7.96], [-4.846, 2.813, -5.5], [-3.244, 5.601, -5.613], [-1.608, 2.811, -5.533], [-0.019, 5.603, -5.559], [0.024, -0.005, -5.498], [1.602, 2.796, -5.536], [3.222, 5.59, -5.46], [-6.468, 3.74, -4.892], [3.246, 3.706, -4.92], [-3.221, 3.756, -4.92], [-1.643, 6.53, -4.929], [-1.618, 0.932, -4.915], [0.001, 3.747, -4.906], [1.597, 6.54, -4.906], [-6.478, 3.74, -2.929], [3.239, 3.74, -2.929], [-3.239, 3.74, -2.929], [-1.619, 6.545, -2.929], [-1.619, 0.935, -2.929], [0.0, 3.74, -2.929], [1.619, 6.545, -2.929], [-4.858, 2.805, -2.296], [-3.239, 5.61, -2.296], [-1.619, 2.805, -2.296], [0.0, 5.61, -2.296], [0.0, 0.0, -2.296], [1.619, 2.805, -2.296], [3.239, 5.61, -2.296], [-4.858, 2.805, -0.316], [-3.239, 5.61, -0.316], [-1.619, 2.805, -0.316], [0.0, 5.61, -0.316], [0.0, 0.0, -0.316], [1.619, 2.805, -0.316], [3.239, 5.61, -0.316], [-6.478, 3.74, 0.316], [3.239, 3.74, 0.316], [-3.239, 3.74, 0.316], [-1.619, 6.545, 0.316], [-1.619, 0.935, 0.316], [0.0, 3.74, 0.316], [1.619, 6.545, 0.316], [-6.478, 3.74, 2.296], [3.239, 3.74, 2.296], [-3.239, 3.74, 2.296], [-1.619, 6.545, 2.296], [-1.619, 0.935, 2.296], [0.0, 3.74, 2.296], [1.619, 6.545, 2.296], [-4.858, 2.805, 2.929], [-3.239, 5.61, 2.929], [-1.619, 2.805, 2.929], [0.0, 5.61, 2.929], [0.0, 0.0, 2.929], [1.619, 2.805, 2.929], [3.239, 5.61, 2.929], [-4.886, 2.79, 4.922], [-3.241, 5.637, 4.905], [-1.577, 2.78, 4.913], [-0.034, 5.585, 4.897], [-0.015, -0.004, 4.92], [1.615, 2.838, 4.914], [3.248, 5.594, 4.897], [-6.5, 3.772, 5.472], [3.239, 3.742, 5.59], [-3.22, 3.74, 5.416], [-1.616, 6.539, 5.551], [-1.643, 0.922, 5.561], [0.003, 3.75, 5.613], [1.606, 6.495, 5.483], [-3.221, 3.742, 7.344], [1.611, 6.453, 7.433], [-6.57, 3.768, 7.464], [3.242, 3.745, 7.575], [-1.605, 0.844, 7.563], [-1.601, 6.615, 7.553], [0.017, 3.774, 7.618], [-4.89, 2.77, 7.742], [-3.195, 5.598, 8.093], [0.009, 0.013, 8.117], [-1.603, 2.787, 8.082], [1.611, 2.82, 8.228], [3.195, 5.593, 8.285], [-0.015, 5.645, 8.319], [-4.811, 2.785, 9.726], [-2.385, 2.597, 9.822], [-3.525, 4.927, 9.896], [2.031, 2.373, 10.108], [0.19, 6.246, 10.151], [2.813, 5.983, 10.239], [2.522, 4.126, 11.229], [-0.141, 4.772, 11.632], [4.488, 5.808, 11.642], [0.816, 1.985, 11.653], [-0.715, 7.244, 11.655], [-2.789, 5.514, 11.702], [-2.248, 2.709, 11.837], [-4.931, 3.897, 12.02], [4.105, 4.07, 12.512], [-5.435, 2.04, 12.592], [-0.485, 3.086, 12.582], [-0.099, 0.243, 12.678], [1.521, 5.045, 12.736], [-3.273, 3.99, 13.001], [-1.192, 5.852, 13.225], [-2.716, 1.252, 13.343], [2.096, 2.021, 13.497], [2.916, 4.443, 14.847], [5.303, 4.903, 14.823], [-6.832, 2.572, 14.857], [0.465, 4.004, 14.873], [-0.357, 1.651, 14.851], [1.295, 6.323, 14.854], [-3.578, 5.419, 14.905], [-1.922, 3.52, 14.94], [-4.396, 2.998, 14.989], [-2.752, 1.171, 16.349], [-1.15, 5.863, 16.31], [2.078, 2.098, 16.404], [-3.307, 3.981, 16.858], [-0.07, 0.234, 16.84], [1.552, 4.914, 16.814], [-5.463, 2.087, 17.33], [4.244, 3.974, 17.314], [-0.613, 3.055, 17.33], [-3.043, 2.539, 18.827], [-1.422, 7.209, 18.794], [1.821, 3.501, 18.818], [2.645, 5.854, 18.807], [-2.219, 4.925, 18.812], [1.026, 1.184, 18.811], [-1.445, 0.71, 18.802], [0.163, 5.381, 18.801], [-4.685, 4.448, 18.827], [-5.479, 2.096, 20.316], [4.244, 3.977, 20.309], [-0.617, 3.04, 20.312], [-3.322, 3.972, 20.789], [-0.077, 0.242, 20.77], [1.544, 4.908, 20.779], [-2.774, 1.17, 21.253], [-1.159, 5.848, 21.248], [2.086, 2.106, 21.254], [-6.801, 2.568, 22.747], [2.917, 4.439, 22.751], [-1.949, 3.498, 22.749], [-4.42, 3.021, 22.756], [5.299, 4.892, 22.753], [0.435, 3.964, 22.749], [1.262, 6.333, 22.754], [-3.591, 5.409, 22.757], [-0.349, 1.668, 22.753], [-2.783, 1.169, 24.257], [-1.168, 5.846, 24.247], [2.077, 2.111, 24.25], [-3.331, 3.981, 24.735], [-0.082, 0.239, 24.721], [1.532, 4.918, 24.734], [-5.49, 2.106, 25.241], [4.227, 3.978, 25.239], [-0.632, 3.045, 25.21]]}}], "notes_on_the_results": {"notes": ["in cell 1 the two interfaces together hold much more O than the semiconductor's formula gives, as the search could add and remove atoms; a real contact with less O to draw on could have another barrier", "a negative interface energy may mean that the two crystals gain by reacting, or may come from where a free chemical potential was put in its range. The barrier is that of the arrangements found, and another search could give a different one", "the search could add or remove atoms at the chemical potentials given, as if from a reservoir, and the interface energy includes what that gained; had the two crystals been their only source, with pure elements left over, the same cells would give 0.69 J/m², or less if those elements reacted in turn"]}, "run_times": ["structure search with the learned potential PET-MAD (201 atoms): 1,301 s on 16 vCPUs (AMD EPYC).", "r²SCAN relaxation in our DFT code (201 atoms): 380 s on 16 vCPUs (AMD EPYC).", "r²SCAN single point in our DFT code (201 atoms): 476 s on 60 vCPUs (Intel Xeon)."]}